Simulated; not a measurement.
{"material": "amorphous SiO₂/largely crystalline HfO₂ with an oxide layer of 75% La and 25% Li", "family": "dipole layers between amorphous silica and largely crystalline hafnia", "design": {"dopant": "La", "codopant": "Li", "share": 25}, "added_cations_1e14_per_cm2": {"La": 5.44, "Li": 1.81}, "method": "Learned potentials made this structure. NEP89 quenched the two films, and PET-MAD relaxed them, and then, with every mass set to 25 u, melted the middle of the stack at 5000 K, held it at 3200 K for 4.5 ps, cooled it to 1400 K in 9 ps and then to 100 K, and relaxed it. r²SCAN at 500 eV (PAW, Γ point, dipole correction) then relaxed it for up to 12 steps, towards 0.12 eV/Å. Atoms tagged 0 stayed where the potentials put them, and those tagged 2 moved as one body. The undoped stacks' and crystalline oxides' values were calculated beforehand in the DFT code, with the same PAW files. A threshold shift is the vacuum step of a blank, which is the same stack with a layer of HfO₂, less this stack's.", "check_against_measurements": "This method missed its check: for six elements, differences between mean shifts were 0.32 V off, where 0.25 was allowed and predicting no change gives 0.44. That supports a large change's direction, and not its size. The other quantities are unchecked. No measured shift was compared for Li.", "limits": "There is no silicon channel, gate metal or fixed charge, and the layer was put at the interface by hand. The potentials have no explicit long-range electrostatics. PET-MAD's energies favour large dipoles more than r²SCAN's do, so it probably exaggerates differences between layers. The slab's free faces can set its gap. The melt's height is fixed by an assumed volume for each oxide, which the added thickness mostly repeats.", "note": "This is one small glass. Its step scatters from glass to glass by 0.6 to 1.2 V, depending on the layer, so only the mean of many is a prediction. A state's shares are as the DFT code divides it among the atoms, and another division would give other shares.", "zero_of_the_shifts": "The blank only adds HfO₂ to HfO₂, which should shift nothing, yet its vacuum step lies 0.26 ± 0.05 V from that of the stack with no layer, for an unknown cause. So the zero of these shifts is unsure by about that much, and those from the blank were mostly more negative than the measured ones.", "threshold_shift_of_all_cells_V": {"mean": -0.738, "standard_error": 0.068, "cells": 127, "mean_from_the_stack_with_no_layer": -0.471}, "r2SCAN": {"vacuum_step_hafnia_less_silica_eV": -0.35, "slab_gap_eV": 4.168, "highest_filled_state_shares": {"Si": 0.0, "O": 0.95, "Hf": 0.05, "La": 0.0, "Li": 0.0}, "lowest_empty_state_shares": {"Si": 0.02, "O": 0.47, "Hf": 0.3, "La": 0.21, "Li": 0.01}, "threshold_shift_V": -1.582, "largest_force_left_eV_per_angstrom": 0.534, "dopants": {"La": {"effective_coordination_number": 5.62, "oxygen_bond_angstrom": 2.442, "share_of_its_oxygens_on_Si": 0.42, "share_of_its_oxygens_on_Hf": 0.58}, "Li": {"effective_coordination_number": 3.31, "oxygen_bond_angstrom": 2.005, "share_of_its_oxygens_on_Si": 0.25, "share_of_its_oxygens_on_Hf": 0.75}}, "Si_O_Si_bridges": 42, "oxygens_on_one_Si": 11, "O_O_bonds": 0}, "structure_from_the_learned_potentials": {"cell_angstrom": [10.5, 10.5, 29.0], "elements": "Si O O O O Si Si O O O Si O Si O O Si Si O Si Si O O O O O O O Si O O Si O O O O O O O Si O Si Si O O Si O Si O O O O Si O O O O Si O O O Si O O Si O O Si O O Si Si Si O Hf Hf O O O O O O O O Hf O Hf O O O O O Hf O Hf O Hf O O O O O Hf Hf O O Hf Hf O O O O O Hf Hf O O O O Hf Hf O O O O Hf Hf O O O O Hf Hf O O Hf Hf O Hf Hf O O O Hf O O O O O La La La O O La O Li O O La O La Li", "tags": "000001011011011100101010101100101100001101100101011011011110000110100100221222121111112221212121122121112212111222111122122112111222222112212211111111111111111111", "positions_angstrom": [[2.89, 8.423, 5.786], [7.888, 6.806, 6.135], [8.286, 2.009, 7.113], [9.665, 8.575, 5.638], [4.387, 8.602, 5.211], [9.898, 3.38, 11.842], [6.776, 9.222, 8.668], [4.155, 3.318, 9.784], [9.624, 3.995, 15.243], [8.072, 8.752, 7.804], [7.527, 2.072, 13.428], [10.068, 7.238, 10.246], [1.938, 3.24, 6.853], [7.318, 10.452, 9.618], [7.06, 8.267, 12.173], [9.14, 5.889, 9.988], [1.843, 8.073, 8.327], [3.144, 2.26, 6.374], [7.548, 6.654, 12.458], [1.388, 6.0, 6.328], [6.222, 2.108, 10.517], [4.971, 0.527, 5.621], [1.015, 8.315, 12.361], [1.742, 9.541, 5.429], [9.788, 4.547, 10.718], [8.966, 5.626, 8.323], [7.791, 6.119, 10.883], [0.642, 4.132, 14.831], [0.643, 9.047, 7.786], [0.4, 2.81, 6.549], [0.456, 0.98, 10.051], [2.182, 4.626, 6.09], [2.677, 1.91, 12.813], [0.615, 3.658, 13.013], [7.006, 9.18, 5.376], [5.868, 2.868, 6.065], [1.496, 6.551, 7.86], [10.315, 5.756, 6.031], [2.24, 3.422, 12.532], [6.061, 8.209, 9.747], [8.16, 8.385, 6.21], [6.651, 0.635, 10.941], [8.604, 3.117, 12.746], [10.125, 0.452, 6.158], [8.85, 5.644, 6.699], [2.076, 1.378, 9.977], [0.329, 9.528, 6.248], [1.983, 8.22, 9.912], [4.987, 1.571, 8.125], [10.29, 1.971, 11.145], [1.261, 5.593, 14.616], [9.874, 1.693, 7.13], [0.195, 9.96, 10.538], [4.37, 7.959, 12.038], [2.157, 7.042, 5.351], [8.872, 6.615, 13.354], [5.674, 8.521, 11.313], [1.994, 3.812, 10.986], [6.341, 6.006, 13.304], [5.635, 9.435, 7.541], [4.702, 1.822, 6.532], [6.578, 3.609, 8.427], [3.113, 8.473, 7.403], [0.605, 8.368, 10.828], [7.832, 1.287, 14.803], [1.97, 3.516, 8.438], [2.588, 2.948, 9.783], [10.328, 1.296, 8.615], [8.047, 4.34, 6.235], [5.505, 2.68, 9.204], [7.188, 3.207, 6.957], [5.518, 9.542, 5.928], [3.485, 2.097, 21.961], [10.484, 0.627, 23.354], [2.023, 7.496, 18.227], [6.981, 2.096, 21.966], [5.23, 4.584, 23.731], [5.236, 7.025, 23.782], [8.92, 0.625, 19.74], [5.237, 9.834, 23.727], [1.702, 3.062, 15.421], [5.185, 3.676, 19.991], [8.671, 8.575, 20.061], [3.43, 10.047, 19.684], [2.475, 9.077, 14.714], [10.426, 4.608, 19.68], [10.482, 4.624, 21.774], [10.479, 7.348, 21.969], [10.49, 9.876, 21.77], [4.456, 0.266, 14.228], [1.737, 9.831, 23.725], [4.891, 6.642, 17.104], [3.482, 4.625, 21.776], [3.389, 4.712, 19.646], [10.483, 2.099, 21.968], [8.58, 2.274, 18.46], [1.803, 8.6, 20.131], [3.483, 7.346, 21.972], [8.731, 4.584, 23.73], [9.007, 5.92, 19.359], [6.987, 7.344, 21.963], [3.926, 9.754, 15.893], [8.609, 7.329, 18.04], [7.077, 3.355, 17.568], [1.737, 1.772, 23.778], [3.486, 0.626, 23.352], [5.264, 2.481, 18.268], [8.729, 7.028, 23.789], [6.769, 1.03, 18.443], [1.492, 0.512, 19.263], [8.726, 3.369, 20.154], [3.489, 9.87, 21.771], [6.983, 5.878, 23.358], [8.731, 3.214, 22.256], [3.954, 6.534, 18.937], [7.665, 9.182, 17.685], [5.288, 9.111, 20.006], [9.105, 9.345, 14.829], [6.982, 0.629, 23.357], [8.732, 8.464, 22.254], [2.828, 6.912, 16.541], [1.73, 4.58, 23.73], [8.737, 9.837, 23.722], [10.287, 3.393, 18.102], [8.351, 10.44, 16.178], [1.732, 8.462, 22.254], [9.201, 6.67, 16.308], [4.142, 1.286, 19.384], [3.627, 3.745, 17.896], [5.231, 1.777, 23.784], [5.232, 3.216, 22.256], [5.236, 8.462, 22.255], [1.727, 7.023, 23.784], [6.984, 9.874, 21.773], [10.478, 5.876, 23.36], [7.144, 9.922, 19.607], [1.774, 3.454, 20.109], [1.734, 3.214, 22.254], [3.48, 5.876, 23.361], [0.122, 8.393, 18.07], [8.731, 1.777, 23.783], [6.984, 4.622, 21.775], [10.479, 9.802, 19.621], [9.645, 0.95, 17.191], [1.491, 5.778, 19.099], [5.047, 5.243, 15.704], [3.303, 4.374, 13.227], [5.153, 8.207, 15.84], [2.994, 10.043, 12.643], [1.755, 2.217, 17.724], [0.173, 7.611, 14.64], [6.236, 2.949, 13.698], [4.198, 1.296, 16.699], [3.982, 6.442, 13.984], [6.815, 6.441, 17.63], [7.307, 4.84, 19.9], [5.387, 10.172, 11.325], [3.221, 9.242, 17.836], [7.642, 5.098, 15.442], [7.52, 0.794, 12.302], [4.23, 2.619, 14.731], [8.06, 9.581, 13.254]]}, "structure_after_r2SCAN": {"cell_angstrom": [10.5, 10.5, 29.0], "elements": "Si O O O O Si Si O O O Si O Si O O Si Si O Si Si O O O O O O O Si O O Si O O O O O O O Si O Si Si O O Si O Si O O O O Si O O O O Si O O O Si O O Si O O Si O O Si Si Si O Hf Hf O O O O O O O O Hf O Hf O O O O O Hf O Hf O Hf O O O O O Hf Hf O O Hf Hf O O O O O Hf Hf O O O O Hf Hf O O O O Hf Hf O O O O Hf Hf O O Hf Hf O Hf Hf O O O Hf O O O O O La La La O O La O Li O O La O La Li", "tags": "000001011011011100101010101100101100001101100101011011011110000110100100221222121111112221212121122121112212111222111122122112111222222112212211111111111111111111", "positions_angstrom": [[2.89, 8.423, 5.786], [7.888, 6.806, 6.135], [8.286, 2.009, 7.113], [9.665, 8.575, 5.638], [4.387, 8.602, 5.211], [9.937, 3.44, 11.787], [6.776, 9.222, 8.668], [4.173, 3.316, 9.783], [9.686, 4.032, 15.18], [8.072, 8.752, 7.804], [7.59, 2.124, 13.34], [10.088, 7.296, 10.197], [1.938, 3.24, 6.853], [7.341, 10.455, 9.59], [7.074, 8.298, 12.115], [9.178, 5.931, 9.96], [1.843, 8.073, 8.327], [3.144, 2.26, 6.374], [7.573, 6.692, 12.386], [1.388, 6.0, 6.328], [6.26, 2.117, 10.506], [4.971, 0.527, 5.621], [1.086, 8.333, 12.331], [1.742, 9.541, 5.429], [9.853, 4.603, 10.665], [8.966, 5.626, 8.323], [7.82, 6.158, 10.82], [0.675, 4.244, 14.708], [0.643, 9.047, 7.786], [0.4, 2.81, 6.549], [0.475, 1.008, 10.046], [2.182, 4.626, 6.09], [2.704, 1.961, 12.738], [0.648, 3.712, 12.95], [7.006, 9.18, 5.376], [5.868, 2.868, 6.065], [1.496, 6.551, 7.86], [10.315, 5.756, 6.031], [2.277, 3.479, 12.487], [6.037, 8.218, 9.727], [8.16, 8.385, 6.21], [6.709, 0.649, 10.922], [8.619, 3.21, 12.658], [10.125, 0.452, 6.158], [8.85, 5.644, 6.699], [2.097, 1.386, 9.966], [0.329, 9.528, 6.248], [2.01, 8.237, 9.901], [4.987, 1.571, 8.125], [10.312, 2.018, 11.114], [1.293, 5.699, 14.468], [9.874, 1.693, 7.13], [0.246, 9.994, 10.55], [4.36, 8.028, 12.011], [2.157, 7.042, 5.351], [8.89, 6.669, 13.291], [5.676, 8.555, 11.291], [2.012, 3.861, 10.944], [6.366, 6.008, 13.185], [5.635, 9.435, 7.541], [4.702, 1.822, 6.532], [6.578, 3.609, 8.427], [3.113, 8.473, 7.403], [0.634, 8.395, 10.815], [7.958, 1.46, 14.748], [1.97, 3.516, 8.438], [2.606, 2.958, 9.776], [10.328, 1.296, 8.615], [8.047, 4.34, 6.235], [5.517, 2.675, 9.206], [7.188, 3.207, 6.957], [5.518, 9.542, 5.928], [3.745, 2.073, 21.682], [10.744, 0.603, 23.075], [2.248, 7.493, 18.03], [7.24, 2.073, 21.686], [5.49, 4.56, 23.452], [5.496, 7.002, 23.503], [9.118, 0.686, 19.463], [5.496, 9.81, 23.448], [1.795, 3.187, 15.239], [5.368, 3.597, 19.762], [8.931, 8.67, 19.797], [3.837, 10.028, 19.456], [2.497, 9.276, 14.648], [10.641, 4.658, 19.438], [10.742, 4.601, 21.495], [10.739, 7.324, 21.69], [10.75, 9.852, 21.491], [4.554, 0.356, 14.085], [1.997, 9.807, 23.446], [5.155, 6.868, 16.975], [3.742, 4.602, 21.496], [3.595, 4.649, 19.381], [10.743, 2.076, 21.689], [8.841, 2.359, 18.189], [2.086, 8.611, 19.86], [3.743, 7.322, 21.692], [8.991, 4.56, 23.45], [9.212, 5.956, 19.211], [7.247, 7.32, 21.683], [4.073, 9.804, 15.728], [8.827, 7.39, 17.926], [7.24, 3.488, 17.568], [1.997, 1.749, 23.498], [3.746, 0.603, 23.073], [5.554, 2.442, 18.082], [8.989, 7.005, 23.51], [7.192, 1.04, 17.758], [1.935, 0.497, 19.002], [8.997, 3.362, 19.897], [3.749, 9.847, 21.491], [7.243, 5.854, 23.079], [8.991, 3.19, 21.977], [4.143, 6.455, 18.682], [7.835, 9.174, 17.508], [5.576, 8.846, 19.791], [9.123, 9.425, 14.705], [7.242, 0.605, 23.077], [8.992, 8.44, 21.974], [2.998, 7.021, 16.27], [1.99, 4.557, 23.451], [8.997, 9.813, 23.442], [10.472, 3.508, 17.804], [8.485, 10.574, 16.103], [1.992, 8.438, 21.974], [9.398, 6.741, 16.18], [5.301, 0.897, 19.383], [3.85, 3.564, 17.687], [5.491, 1.754, 23.505], [5.492, 3.193, 21.977], [5.496, 8.438, 21.976], [1.987, 6.999, 23.504], [7.243, 9.85, 21.494], [10.738, 5.853, 23.08], [7.28, 10.039, 19.312], [1.98, 3.422, 19.821], [1.994, 3.191, 21.975], [3.74, 5.852, 23.082], [0.377, 8.459, 17.842], [8.991, 1.753, 23.504], [7.244, 4.598, 21.495], [10.746, 9.894, 19.358], [9.996, 0.94, 16.996], [1.719, 5.758, 18.824], [5.213, 5.4, 15.666], [3.376, 4.405, 13.155], [5.342, 8.309, 15.527], [3.008, 10.121, 12.548], [1.833, 2.23, 17.42], [0.275, 7.772, 14.601], [6.228, 2.902, 13.507], [4.26, 1.204, 16.664], [3.974, 6.491, 13.969], [7.037, 6.534, 17.471], [7.498, 4.796, 19.568], [5.426, 10.211, 11.295], [3.704, 9.062, 17.693], [7.774, 5.291, 15.274], [7.62, 0.812, 12.252], [4.319, 2.668, 14.634], [8.117, 9.56, 13.172]]}, "run_times": ["melt and quench of 2 cells with the learned potential PET-MAD, 64 runs (162 atoms): 2,010 to 5,324 s each on 4 vCPUs (AMD EPYC, Intel Xeon).", "r²SCAN relaxation, 127 runs (162 atoms): 122 to 1,111 s each on 16 vCPUs (AMD EPYC, Intel Xeon).", "HSE06 single point, 4 runs (162 atoms): 418 to 564 s each on 16 vCPUs (AMD EPYC)."]}